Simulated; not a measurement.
{"formula": "Ag3Cu4F12", "space_group": "I4/mmm", "property": "band gap", "method": {"name": "HSE06, without phonons or spin–orbit coupling", "program": "dft", "known_error": "In our tests HSE06 left no gap in two magnets that are measured to have one of about 1 eV or more."}, "notes": ["The calculation keeps the crystal's symmetry, so it could miss a gap that needs orbitals or charges to order, or atoms to pair.", "The remaining notes are on the crystal's structure and ground state.", "Without a U, r²SCAN can turn an insulating oxide or halide with moments into a metal.", "r²SCAN can give a metal moments that are too large, or that the real one lacks, and can choose the wrong order."], "caution": "The crystal's structure or ground state is in some doubt; see the notes after the results.", "values": {"band_gap_eV": 0.0}, "structure": {"cell": {"a": 7.919, "c": 7.463}, "sites": [["Ag", "2a", 0, 0, 0], ["Ag", "4c", 0, 0.5, 0], ["Cu", "8f", 0.25, 0.25, 0.25], ["F", "8h", 0.2826, 0.2826, 0], ["F", "16n", 0, 0.2569, 0.2097]], "relaxed_in": "r²SCAN", "starting_structure": "a calculated one from the Alexandria database"}, "ground_state": {"method": "r²SCAN", "program": "dft", "energy_above_hull_meV_per_atom": 20, "band_gap_eV": 0.0, "magnetic_order": "antiferromagnetic", "kind_of_order_is_decided_in_this_method": false}, "notes_on_the_results": {"notes": ["The remaining notes are on the crystal's structure and ground state.", "The crystal's relaxation began in space group Im-3 with 19 atoms in the primitive cell, and didn't keep that symmetry.", "The magnetic order is undecided, since the states that were compared may fill their orbitals differently.", "Against the structure on which the magnetic orders were first compared, the lowest one's relaxation strains the crystal by up to 4.0% and shifts atoms by up to 0.41 Å."]}, "run_times": {"this_property": ["HSE06 single point with band energies, 2 runs (38 atoms, 36 k-points, bands at 9 k-points, spin-polarised): 3.4 to 3.6 min each on 32 vCPUs (AMD EPYC).", "PBEsol+U single point, 2 runs (38 atoms, 8 k-points, spin-polarised): 22 to 27 s each on 4 vCPUs (AMD EPYC).", "PBEsol+U search for the lowest filling of the orbitals (38 atoms, 8 k-points, spin-polarised, light settings): 5.2 min on 4 vCPUs (AMD EPYC).", "Together these used 4.1 vCPU-hours."]}}